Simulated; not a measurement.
{"formula": "Cr2B", "space_group": "Pnma", "property": "Bader charges", "method": {"name": "r²SCAN, with Bader's analysis of the density", "program": "our DFT code", "known_error": "In our tests on over 100 crystals, our DFT code's and VASP's mean charges of an element differed by 0.01 e in the median, and by about 0.3 e at most, in perchlorates, where our DFT code's match a calculation with all the electrons."}, "notes": ["Sites are numbered by element in the order of the structure's list, and are given only where an element's atoms differ by 0.05 e or more.", "A Bader charge is not an oxidation state: in a salt it's usually smaller, and in an alloy it also counts how the atoms share the space.", "Our own script averages the atoms' charges, and gives any maximum of the density on a bond between two like atoms of a non-metal or metalloid to those atoms.", "Electrons between the atoms, as in an electride, count as an atom's unless the density has a maximum there.", "The remaining notes are on the crystal's structure and ground state.", "r²SCAN puts the magnetic metals Cr, Fe and Co too low in energy beside many of their compounds, so one that has been made can seem unstable, most of all where that element is among its competing phases.", "r²SCAN can give a metal moments that are too large, or that the real one lacks, and can choose the wrong order."], "structure": {"cell": {"a": 5.698, "b": 2.885, "c": 6.949}, "sites": [["Cr", "4c", 0.029, 0.25, 0.1692], ["Cr", "4c", 0.1426, 0.25, 0.5591], ["B", "4c", 0.2595, 0.25, 0.855]], "relaxed_in": "r²SCAN", "starting_structure": "a calculated one from the Alexandria database"}, "values": {"mean_charges_e": {"Cr": 0.61, "B": -1.21}, "charges_of_unlike_sites_e": {"Cr1": 0.72, "Cr2": 0.49}, "mean_basin_volumes_Å3": {"Cr": 9.5, "B": 9.6}}, "ground_state": {"method": "r²SCAN", "program": "our DFT code", "energy_above_hull_meV_per_atom": 135, "magnetic_order": "antiferromagnetic"}, "notes_on_the_results": {"notes": ["The remaining notes are on the crystal's structure and ground state.", "Another structure of this formula, one from the Materials Project in space group Fddd, lies 76 meV per atom below the crystal."]}, "run_times": {"this_property": ["Our DFT code, r²SCAN single point with Bader charges (12 atoms, 720 k-points, spin-polarised): 1.7 min on 16 vCPUs (AMD EPYC)."]}}